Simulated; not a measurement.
{"formula": "Zn2WO4", "space_group": "C2/c", "property": "infrared spectrum", "method": {"name": "r²SCAN+U (U = 3 eV on W), from the harmonic vibrations at Γ and the Born charges", "program": "dft", "known_error": "In our tests of r²SCAN on 200 measured infrared and Raman lines of 41 crystals, half of the frequencies were within 1.6% and nine in ten within 7%, soft ones worst, but no intensity was compared with a measurement."}, "notes": ["By symmetry, the optical modes are 10Ag + 11Bg, seen in Raman spectra alone; and 9Au + 9Bu, seen in infrared spectra alone.", "Only a few kinds of bond are examined in naming a mode's motion, so it may also stretch others.", "The lines are at their harmonic, transverse frequencies. Stability away from Γ wasn't calculated. Intensities are areas, averaged over directions and for a mole of the formula as it's written. A relative one has the largest as 100, and is null where symmetry forbids the line. Brackets give the direction of the field that is absorbed. Only the main shares of the kinetic energy are given.", "The values leave out spin–orbit coupling.", "The remaining notes are on the crystal's structure and ground state.", "In our tests on oxides, the gap in r²SCAN with a U missed measured ones by 0.5 eV on average, and was about as often too wide as too narrow."], "caution": "Some of these results are doubtful; see the notes after them.", "structure": {"cell": {"a": 7.931, "b": 10.896, "c": 4.792, "beta": 115.26}, "sites": [["Zn", "8f", 0.1431, 0.1197, 0.4663], ["W", "4e", 0, 0.6028, 0.25], ["O", "8f", 0.1516, 0.4501, 0.1587], ["O", "8f", 0.1515, 0.2948, 0.6766]], "relaxed_in": "r²SCAN+U (U = 3 eV on W)", "starting_structure": "a calculated one from the Open Quantum Materials Database"}, "values": {"infrared_active_lines": 18, "strongest_line_cm-1": 607, "its_intensity_km_per_mol": 2057, "total_intensity_km_per_mol": 6985, "highest_polar_longitudinal_frequency_cm-1": 878, "lines": [{"frequency_cm-1": 72, "symmetry": "Bu (⊥ b)", "relative_intensity": 0, "raman_active": false, "kinetic_energy": "Zn 94%"}, {"frequency_cm-1": 72, "symmetry": "Bg", "relative_intensity": null, "raman_active": true, "kinetic_energy": "Zn 69%, W 24%"}, {"frequency_cm-1": 88, "symmetry": "Ag", "relative_intensity": null, "raman_active": true, "kinetic_energy": "Zn 100%"}, {"frequency_cm-1": 92, "symmetry": "Au (∥ b)", "relative_intensity": 0, "raman_active": false, "kinetic_energy": "Zn 87%"}, {"frequency_cm-1": 94, "symmetry": "Bg", "relative_intensity": null, "raman_active": true, "kinetic_energy": "Zn 82%, W 18%"}, {"frequency_cm-1": 102, "symmetry": "Bu (⊥ b)", "relative_intensity": 13, "raman_active": false, "kinetic_energy": "Zn 66%, O 18%, W 17%"}, {"frequency_cm-1": 107, "symmetry": "Ag", "relative_intensity": null, "raman_active": true, "kinetic_energy": "Zn 73%, W 21%"}, {"frequency_cm-1": 107, "symmetry": "Au (∥ b)", "relative_intensity": 5, "raman_active": false, "kinetic_energy": "Zn 71%, O 17%"}, {"frequency_cm-1": 113, "symmetry": "Bg", "relative_intensity": null, "raman_active": true, "kinetic_energy": "Zn 53%, W 33%"}, {"frequency_cm-1": 145, "symmetry": "Bg", "relative_intensity": null, "raman_active": true, "kinetic_energy": "Zn 77%"}, {"frequency_cm-1": 181, "symmetry": "Bu (⊥ b)", "relative_intensity": 8, "raman_active": false, "kinetic_energy": "O 49%, Zn 40%"}, {"frequency_cm-1": 187, "symmetry": "Ag", "relative_intensity": null, "raman_active": true, "kinetic_energy": "W 66%, Zn 21%"}, {"frequency_cm-1": 195, "symmetry": "Bg", "relative_intensity": null, "raman_active": true, "kinetic_energy": "W 56%, O 39%"}, {"frequency_cm-1": 218, "symmetry": "Bu (⊥ b)", "relative_intensity": 3, "raman_active": false, "kinetic_energy": "O 64%, Zn 24%"}, {"frequency_cm-1": 224, "symmetry": "Bg", "relative_intensity": null, "raman_active": true, "kinetic_energy": "O 73%, W 18%"}, {"frequency_cm-1": 225, "symmetry": "Au (∥ b)", "relative_intensity": 1, "raman_active": false, "kinetic_energy": "O 89%"}, {"frequency_cm-1": 232, "symmetry": "Ag", "relative_intensity": null, "raman_active": true, "kinetic_energy": "O 93%"}, {"frequency_cm-1": 237, "symmetry": "Bu (⊥ b)", "relative_intensity": 32, "raman_active": false, "kinetic_energy": "O 72%, W 25%"}, {"frequency_cm-1": 282, "symmetry": "Au (∥ b)", "relative_intensity": 0, "raman_active": false, "kinetic_energy": "Zn 92%"}, {"frequency_cm-1": 288, "symmetry": "Ag", "relative_intensity": null, "raman_active": true, "kinetic_energy": "Zn 94%"}, {"frequency_cm-1": 293, "symmetry": "Bu (⊥ b)", "relative_intensity": 4, "raman_active": false, "kinetic_energy": "O 85%"}, {"frequency_cm-1": 305, "symmetry": "Bg", "relative_intensity": null, "raman_active": true, "kinetic_energy": "O 84%"}, {"frequency_cm-1": 329, "symmetry": "Bg", "relative_intensity": null, "raman_active": true, "kinetic_energy": "O 85%"}, {"frequency_cm-1": 340, "symmetry": "Ag", "relative_intensity": null, "raman_active": true, "kinetic_energy": "O 97%"}, {"frequency_cm-1": 352, "symmetry": "Au (∥ b)", "relative_intensity": 19, "raman_active": false, "kinetic_energy": "O 87%"}, {"frequency_cm-1": 363, "symmetry": "Ag", "relative_intensity": null, "raman_active": true, "kinetic_energy": "O 97%"}, {"frequency_cm-1": 385, "symmetry": "Au (∥ b)", "relative_intensity": 2, "raman_active": false, "kinetic_energy": "O 96%"}, {"frequency_cm-1": 407, "symmetry": "Bu (⊥ b)", "relative_intensity": 8, "raman_active": false, "kinetic_energy": "O 97%"}, {"frequency_cm-1": 451, "symmetry": "Au (∥ b)", "relative_intensity": 14, "raman_active": false, "kinetic_energy": "O 92%"}, {"frequency_cm-1": 462, "symmetry": "Bg", "relative_intensity": null, "raman_active": true, "kinetic_energy": "O 99%"}, {"frequency_cm-1": 497, "symmetry": "Ag", "relative_intensity": null, "raman_active": true, "kinetic_energy": "O 98%"}, {"frequency_cm-1": 607, "symmetry": "Bu (⊥ b)", "relative_intensity": 100, "raman_active": false, "kinetic_energy": "O 89%", "motion": "stretches W–O"}, {"frequency_cm-1": 697, "symmetry": "Ag", "relative_intensity": null, "raman_active": true, "kinetic_energy": "O 95%", "motion": "stretches W–O"}, {"frequency_cm-1": 702, "symmetry": "Bg", "relative_intensity": null, "raman_active": true, "kinetic_energy": "O 97%", "motion": "stretches W–O"}, {"frequency_cm-1": 704, "symmetry": "Au (∥ b)", "relative_intensity": 36, "raman_active": false, "kinetic_energy": "O 95%", "motion": "stretches W–O"}, {"frequency_cm-1": 754, "symmetry": "Bu (⊥ b)", "relative_intensity": 84, "raman_active": false, "kinetic_energy": "O 90%", "motion": "stretches W–O"}, {"frequency_cm-1": 808, "symmetry": "Bg", "relative_intensity": null, "raman_active": true, "kinetic_energy": "O 91%", "motion": "stretches W–O"}, {"frequency_cm-1": 862, "symmetry": "Au (∥ b)", "relative_intensity": 9, "raman_active": false, "kinetic_energy": "O 99%", "motion": "stretches W–O"}, {"frequency_cm-1": 877, "symmetry": "Ag", "relative_intensity": null, "raman_active": true, "kinetic_energy": "O 96%", "motion": "stretches W–O"}]}, "ground_state": {"method": "r²SCAN+U", "program": "dft", "energy_above_hull_meV_per_atom": 133, "magnetic_order": "none"}, "notes_on_the_results": {"notes": ["The second strongest line, at 754 cm⁻¹, is 84% as strong as the strongest, so a small error could make them change places.", "The Born charges, as means over directions and each element's atoms, are 1.80 for Zn, 6.33 for W and −2.48 for O. A line's dipole needn't follow from the mean Born charges, since their principal values run from 1.49 to 2.18 for Zn, from 5.37 to 8.04 for W and from −4.58 to −0.90 for O.", "The remaining notes are on the crystal's structure and ground state.", "The lowest calculated mixture of competing phases rests on the fitted energy of W, with which that metal's compounds are usually off by 0.1 eV for each of its atoms, and seldom by over 0.3. Alloys and other metal-rich compounds of W are left out in r²SCAN+U, and one of them might lower the mixture."]}, "run_times": {"this_property": ["r²SCAN+U DFPT Γ-point phonons, permittivity and Born charges with their ground state (14 atoms, 80 k-points, 640-point k-mesh for the field's response in a reduced basis): 9.3 min on 16 vCPUs (AMD EPYC)."]}}